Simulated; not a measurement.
{"formula": "NH6AsO4", "space_group": "I-42d", "property": "the electronic and static permittivities, Born charges and optical vibrations at Γ", "method": {"name": "the dielectric response, starting from the crystal as relaxed in PBEsol", "program": "our DFT code", "run_in": "PBEsol", "as_run": ["Our DFT code calculated the response to a field and the vibrations at Γ by perturbation theory in PBEsol, for the relaxed crystal."], "by_quantity": ["birefringence: PBEsol, of the electrons alone, at long wavelengths; in size", "refractive index: PBEsol, of the electrons alone, at long wavelengths"], "in_general": "Perturbation theory gives the electronic permittivity and, except in most magnets, the Born charges. Where it can't take the ground state's functional, another stands in. Harmonic vibrations give the ions' part. Against measurements, r²SCAN's electronic permittivity was typically 5% off (HSE06's 2%), at worst 31% high or 66% low, and the top frequency 3%. Across 120 crystals, r²SCAN's static permittivity was typically 4% off below 20, and 21% above. Our DFT code gives the electrons' response and force constants. A repeat uses VASP. Our own scripts take slopes where runs give only forces or Berry phases, impose symmetry and sum rules, find the modes, and apply Gonze and Lee's formulas.", "caveats": ["In the real crystal, the H of each of the shortest hydrogen bonds lies in one of two places at random. Here it lies midway between them."]}, "notes": ["Our DFT code calculated the response to a field and the vibrations at Γ by perturbation theory in PBEsol, for the relaxed crystal."], "caution": "Some of these results are doubtful; see the notes after them.", "values": {"electronic_permittivity": 2.57, "static_permittivity": null, "refractive_index": 1.604, "birefringence": 0.096, "lowest_optical_vibration_at_Γ_in_cm⁻¹": -359, "highest_vibration_at_Γ_without_the_longitudinal_shift_in_cm⁻¹": 3090, "highest_vibration_at_Γ_with_the_longitudinal_shift_in_cm⁻¹": 3153}, "structure": {"cell": {"a": 7.488, "c": 8.155}, "sites": [["N", "4a", 0, 0, 0], ["H", "8d", 0.341, 0.25, 0.125], ["H", "16e", 0.0198, 0.614, 0.3221], ["As", "4b", 0, 0, 0.5], ["O", "16e", 0.0892, 0.6664, 0.8662]], "relaxed_in": "PBEsol", "starting_structure": "a calculated one from the Materials Project"}, "notes_on_the_results": {"notes": ["Electronic permittivity ε∞, with the ions held: 2.67 in the plane of a and b and 2.37 along c, with a mean of 2.57. Well below the gap and above the vibrations, the mean gives a refractive index of 1.604, and the birefringence is 0.096, with the lower index for a field along c.", "Born charges in e, as means over directions: N −0.84, H1 +1.06 (principal values +0.16, +0.17 and +2.84), H2 +0.56 (principal values +0.20, +0.26 and +1.22), As +3.09, O −1.65 (principal values −2.57, −1.55 and −0.83).", "The static permittivity is too unsure to count as a result. A vibration at Γ is imaginary, at 359i cm⁻¹, so in PBEsol the crystal would distort, unless zero-point motion or heat holds it. The ions' response holds only at a minimum. Moving the atoms along the vibration at 359i cm⁻¹ would lower the space group to Fdd2. From the electrons and the real vibrations alone, the static permittivity would be 13.0 in the plane of a and b and 6.59 along c, with a mean of 10.9.", "Optical vibrations at Γ, without the longitudinal shift, run from 359i to 3090 cm⁻¹, and number 69. Other imaginary ones lie at 338i cm⁻¹. The lowest one's kinetic energy is 47% H, 28% As and 21% O, and the highest one's 91% H. With the field that a long polar wave brings, the highest frequency in any direction is 3153 cm⁻¹.", "By site, the lowest vibration's kinetic energy is 45% H1, 28% As and 21% O."], "on_the_method": {"caveats": ["The static permittivity is too unsure to count as a result. A vibration at Γ is imaginary, at 359i cm⁻¹, so in PBEsol the crystal would distort, unless zero-point motion or heat holds it.", "Other imaginary ones lie at 338i cm⁻¹."]}}, "run_times": {"this_calculation": ["Our DFT code, PBEsol DFPT Γ-point phonons, permittivity and Born charges with their ground state (24 atoms, 45 k-points, 144-point k-mesh for the field's response in a reduced basis): 1.7 min on 16 vCPUs (AMD EPYC)."]}}